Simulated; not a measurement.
{"formula": "Y3GaS6", "space_group": "Cmc2_1", "property": "phonon spectrum", "method": {"name": "harmonic phonons by finite displacements in r²SCAN", "program": "The DFT code for the forces and phonopy 4.13 for the interpolation, with our own scripts for the force constants and sums", "known_error": "In our tests of r²SCAN on insulators without moments, the highest optical frequency at Γ, without any longitudinal shift, was typically 1.3% from the measured one (91 crystals) and the entropy at 298 K 1.2% (62), with nine in ten within about 6 and 4%, but one soft polar mode was 30% too low."}, "notes": ["The force constants are from frozen waves at 6 distinct wavevectors, on a superlattice that is at least 12 Å across.", "The LO–TO splitting is from Born charges and ε∞ found by perturbation theory with r²SCAN.", "The optical frequencies at Γ are without the shift of the longitudinal modes.", "The sums over the modes are given whether or not the crystal survives to each temperature, and leave out anharmonicity and thermal expansion.", "An instability between the calculated wavevectors could be missed, as could a weak one to a uniform strain.", "The Debye temperature is that of a Debye spectrum with the same mean frequency, and can lie far from the usual one, which rests on the sound waves.", "The dispersion's lines are in the reciprocal axes of the conventional cell, and run from Γ up to the wave that doubles the primitive cell. A point with * is interpolated, which is least sure for the lowest branches, and can make a real mode imaginary. At ζ = 0 the longitudinal modes have their shift for that direction.", "Wavevectors q are in the reciprocal axes of the conventional cell. After ≡ comes the shortest equivalent one.", "The remaining notes are on the crystal's structure and ground state.", "The gap in r²SCAN is typically 20 to 30% too narrow, by our tests."], "structure": {"cell": {"a": 10.694, "b": 13.287, "c": 6.451}, "sites": [["Y", "4a", 0, 0.0984, 0], ["Y", "8b", 0.185, 0.4002, 0.0875], ["Ga", "4a", 0, 0.2996, 0.6251], ["S", "4a", 0, 0.2832, 0.2758], ["S", "4a", 0, 0.459, 0.7691], ["S", "8b", 0.1626, 0.03, 0.2928], ["S", "8b", 0.1647, 0.2331, 0.8025]], "relaxed_in": "r²SCAN", "starting_structure": "a calculated one from the Materials Project"}, "values": {"has_imaginary_modes": false, "highest_frequency_cm-1": 386, "optical_frequencies_at_gamma_cm-1": [83, 86, 89, 93, 96, 97, 100, 104, 110, 114, 117, 119, 124, 125, 135, 136, 143, 166, 170, 177, 177, 178, 181, 202, 204, 206, 209, 216, 220, 222, 225, 227, 229, 229, 230, 233, 234, 236, 244, 249, 252, 255, 257, 258, 282, 291, 323, 323, 330, 331, 332, 337, 343, 345, 348, 367, 374], "highest_longitudinal_frequency_at_gamma_cm-1": 386, "frequencies_at_zone_boundary_cm-1": {"q = (1/2, 1/2, 0)": [52, 52, 57, 63, 90, 90, 98, 98, 102, 104, 106, 108, 111, 111, 118, 119, 129, 133, 142, 154, 160, 170, 173, 179, 183, 190, 190, 198, 202, 211, 212, 214, 215, 223, 224, 226, 229, 231, 238, 241, 245, 248, 248, 254, 263, 264, 279, 288, 300, 326, 329, 330, 330, 334, 335, 344, 353, 360, 372, 376], "q = (1, 0, 0) ≡ (0, 1, 0)": [58, 62, 63, 72, 77, 78, 80, 83, 97, 109, 111, 114, 115, 126, 128, 131, 132, 137, 137, 160, 160, 167, 169, 173, 177, 179, 182, 187, 190, 204, 211, 215, 217, 221, 226, 231, 234, 236, 236, 239, 240, 250, 252, 253, 257, 263, 287, 289, 300, 329, 331, 332, 334, 336, 341, 343, 348, 354, 367, 380], "q = (0, 0, 1/2)": [60, 60, 61, 61, 82, 82, 90, 90, 94, 94, 108, 108, 116, 116, 132, 132, 141, 141, 150, 150, 159, 159, 181, 181, 183, 183, 199, 199, 206, 206, 216, 216, 216, 216, 228, 228, 228, 228, 234, 234, 250, 250, 261, 261, 262, 262, 278, 278, 304, 304, 324, 324, 330, 330, 342, 342, 354, 354, 375, 375], "q = (1/2, 1/2, 1/2)": [68, 68, 86, 86, 87, 87, 91, 91, 98, 98, 100, 100, 119, 119, 122, 122, 139, 139, 150, 150, 163, 163, 170, 170, 189, 189, 198, 198, 210, 210, 211, 211, 220, 220, 225, 225, 229, 229, 239, 239, 247, 247, 255, 255, 265, 265, 281, 281, 305, 305, 325, 325, 334, 334, 343, 343, 354, 354, 368, 368], "q = (1, 0, 1/2)": [76, 76, 82, 82, 89, 89, 93, 93, 98, 98, 106, 106, 113, 113, 115, 115, 143, 143, 153, 153, 158, 158, 173, 173, 181, 181, 192, 192, 199, 199, 212, 212, 222, 222, 234, 234, 236, 236, 245, 245, 246, 246, 252, 252, 263, 263, 282, 282, 308, 308, 321, 321, 338, 338, 343, 343, 352, 352, 367, 367]}, "dispersion_cm-1": {"(ζ, 0, 0)": {"ζ = 0": [0, 0, 0, 83, 86, 89, 93, 96, 98, 100, 104, 110, 114, 117, 123, 124, 125, 135, 136, 143, 166, 170, 177, 178, 179, 186, 202, 204, 206, 209, 216, 220, 222, 227, 227, 229, 230, 233, 234, 236, 244, 246, 249, 252, 255, 258, 282, 282, 307, 323, 323, 330, 331, 331, 337, 345, 348, 367, 374, 377], "ζ = 1/2*": [40, 41, 69, 77, 84, 87, 88, 97, 102, 105, 105, 109, 110, 117, 118, 127, 133, 134, 141, 143, 157, 168, 172, 182, 184, 188, 192, 198, 205, 207, 211, 215, 219, 220, 224, 227, 228, 232, 237, 243, 243, 246, 249, 256, 260, 265, 280, 285, 303, 325, 327, 329, 331, 335, 338, 344, 349, 362, 371, 379], "ζ = 1": [58, 62, 63, 72, 77, 78, 80, 83, 97, 109, 111, 114, 115, 126, 128, 131, 132, 137, 137, 160, 160, 167, 169, 173, 177, 179, 182, 187, 190, 204, 211, 215, 217, 221, 226, 231, 234, 236, 236, 239, 240, 250, 252, 253, 257, 263, 287, 289, 300, 329, 331, 332, 334, 336, 341, 343, 348, 354, 367, 380]}, "(0, ζ, 0)": {"ζ = 0": [0, 0, 0, 83, 86, 89, 93, 96, 97, 100, 104, 110, 115, 118, 119, 124, 125, 136, 138, 144, 166, 170, 177, 177, 178, 181, 202, 206, 207, 209, 216, 222, 225, 227, 228, 229, 230, 230, 233, 236, 244, 244, 252, 255, 257, 258, 279, 291, 295, 323, 330, 331, 331, 337, 340, 343, 348, 355, 367, 376], "ζ = 1/2*": [30, 32, 65, 79, 80, 86, 88, 88, 93, 95, 108, 110, 116, 121, 123, 132, 134, 135, 137, 148, 164, 172, 172, 174, 177, 186, 194, 196, 200, 204, 209, 217, 218, 223, 226, 230, 231, 236, 237, 242, 242, 243, 251, 257, 258, 261, 282, 293, 296, 328, 330, 331, 332, 337, 341, 342, 351, 352, 367, 378], "ζ = 1": [58, 62, 63, 72, 77, 78, 80, 83, 97, 109, 111, 114, 115, 126, 128, 131, 132, 137, 137, 160, 160, 167, 169, 173, 177, 179, 182, 187, 190, 204, 211, 215, 217, 221, 226, 231, 234, 236, 236, 239, 240, 250, 252, 253, 257, 263, 287, 289, 300, 329, 331, 332, 334, 336, 341, 343, 348, 354, 367, 380]}, "(0, 0, ζ)": {"ζ = 0": [0, 0, 0, 83, 86, 89, 93, 96, 97, 100, 104, 110, 114, 117, 119, 124, 129, 135, 136, 143, 166, 171, 177, 177, 178, 181, 202, 204, 206, 212, 216, 220, 222, 225, 228, 229, 229, 230, 233, 234, 242, 249, 252, 252, 257, 258, 282, 291, 291, 323, 325, 331, 331, 332, 343, 345, 348, 357, 374, 386], "ζ = 1/4*": [32, 33, 74, 79, 82, 84, 92, 93, 95, 98, 99, 106, 112, 114, 117, 126, 128, 142, 149, 154, 155, 173, 176, 180, 182, 189, 195, 205, 207, 213, 214, 214, 221, 221, 225, 226, 228, 233, 233, 234, 245, 250, 255, 256, 260, 260, 280, 286, 291, 324, 324, 326, 331, 332, 343, 345, 347, 356, 373, 382], "ζ = 1/2": [60, 60, 61, 61, 82, 82, 90, 90, 94, 94, 108, 108, 116, 116, 132, 132, 141, 141, 150, 150, 159, 159, 181, 181, 183, 183, 199, 199, 206, 206, 216, 216, 216, 216, 228, 228, 228, 228, 234, 234, 250, 250, 261, 261, 262, 262, 278, 278, 304, 304, 324, 324, 330, 330, 342, 342, 354, 354, 375, 375]}}, "density_of_states": {"bin_width_cm-1": 20, "percent_of_modes": [0, 0, 2, 4, 9, 8, 6, 5, 6, 7, 8, 11, 9, 4, 3, 1, 8, 6, 3, 0]}, "mean_frequency_cm-1": 206, "mean_frequency_by_element_cm-1": {"Y": 143, "Ga": 183, "S": 241}, "debye_temperature_of_the_mean_frequency_K": 394, "widest_gap_cm-1": 10, "branch_groups": [{"branches": 46, "range_cm-1": [0, 267], "kinetic_energy_percent": {"S": 53, "Y": 37}}, {"branches": 14, "range_cm-1": [277, 386], "kinetic_energy_percent": {"S": 84, "Ga": 11}}], "zero_point_energy_meV_per_atom": 38.2, "vibrational_free_energy_meV_per_atom": {"50 K": 38, "100 K": 35, "200 K": 20, "298 K": -6, "600 K": -126, "1000 K": -343}, "vibrational_entropy_J_per_K_mol_atoms": {"50 K": 2.4, "100 K": 8.6, "200 K": 20.5, "298 K": 29.2, "600 K": 45.7, "1000 K": 58.3}, "isochoric_heat_capacity_J_per_K_mol_atoms": {"50 K": 5.3, "100 K": 13.2, "200 K": 20.5, "298 K": 22.7, "600 K": 24.4, "1000 K": 24.7}, "isochoric_specific_heat_at_298_K_J_per_g_K": 0.43, "mean_on_site_force_constant_N_per_m": {"Y": 129, "Ga": 182, "S": 121}, "rms_displacement_along_one_axis_at_298_K_Å": {"Y": 0.088, "Ga": 0.091, "S": 0.091}, "rms_displacement_along_one_axis_at_0_K_Å": {"Y": 0.04, "Ga": 0.043, "S": 0.051}, "rms_displacement_by_axis_at_298_K_Å": {"Y": {"a": 0.086, "b": 0.092, "c": 0.086}, "Ga": {"a": 0.098, "b": 0.091, "c": 0.082}, "S": {"a": 0.09, "b": 0.093, "c": 0.09}}}, "ground_state": {"method": "r²SCAN", "program": "dft", "energy_above_hull_meV_per_atom": 0, "magnetic_order": "none"}, "notes_on_the_results": {"notes": ["The zone's boundary is listed only where a wave doubles the cell. The softest mode there has 45% of its kinetic energy on Y, 37% on S and 18% on Ga, and moves the atoms mostly along c."]}, "run_times": {"this_property": ["r²SCAN single point (20 atoms, 64 k-points): 40 s on 4 vCPUs (AMD EPYC).", "r²SCAN single point, 145 runs: from 16 s (20 atoms, 64 k-points) to 2.1 min (40 atoms, 32 k-points) on 16 vCPUs, summing to 79 min.", "r²SCAN DFPT permittivity and Born charges with their ground state (20 atoms, 48 k-points, further k-points of its own for the field's response): 32 s on 16 vCPUs (AMD EPYC).", "phonopy, phonon spectrum and thermal properties from given force constants (20 atoms): 7 s on 4 vCPUs (Intel Xeon).", "phonopy, phonon density of states from given force constants (20 atoms): 2 s on 4 vCPUs (Intel Xeon).", "phonopy, phonon dispersion from given force constants (20 atoms): 3 s on 4 vCPUs (Intel Xeon).", "Together these used 21 vCPU-hours."]}}